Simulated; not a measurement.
{"property": "core-level binding energies and their shifts (XPS)", "surface": "bare β-Ga₂O₃(010)", "species": "MoO2Cl2 (dichlorodioxomolybdenum), after a reaction on the surface. It is split into ClMoO2 (bonded to the surface's Ga and O) and Cl (bonded to the surface's Ga). Within the adsorbate 1 Mo–Cl bond opened. Within the slab 2 Ga–O bonds opened and 1 Ga–O bond formed.", "structure_from": "r²SCAN+rVV10 in our DFT code relaxed it, after a search with a learned potential. That search was for the whole adsorbate and met this product on the way, so other products may lie lower, and the barrier to it wasn't calculated. In that functional it lies at -4.30 eV from the clean slab and the free adsorbate.", "series": ["Core levels of the products of the adsorption of compounds of Mo on bare β-Ga₂O₃(010), changing the ligands", "Core levels of the products of the adsorption of MoO2Cl2 on bare oxides, changing the oxide", "Core levels of the products of the adsorption of MoO2Cl2 on β-Ga₂O₃(010), changing how the surface is ended"], "slab": "The slab was cut from the bulk crystal, with 6 planes, of which the lowest 2 are held. Its back is bare and relaxed. Here its cell has 48 Ga, 74 O, Mo and 2 Cl in all, on 1.37 nm², which makes 0.73 of the added species per nm². The clean face is metastable, as a rearranged form of a slab of 120 atoms lies about 1.2 eV lower in r²SCAN+rVV10.", "definition": "A binding energy is the energy that takes one electron out of that atom's core shell, with the other electrons relaxed and the nuclei held, as in the main line of an X-ray photoelectron spectrum (XPS). It counts from the clean face's vacuum level, with the substrate's own lines held where they are on the clean face, as spectra are aligned in practice. A measured spectrum counts from the sample's Fermi level, and so lies several eV lower, so it's the distances between the lines here, the substrate's included, that compare with one. A shift is this line less the other, so that a positive one is a higher binding energy. Its initial-state part is the change in the depth of the shell's Kohn–Sham level without a hole, and its final-state part is the rest, which is negative where the hole is better screened. Satellites, multiplets and vibrations are left out.", "method": "Plane-wave PAW DFT in VASP 6.6.1, in r²SCAN, HSE06 and PBEsol, all on that one structure, with a cutoff of 450 eV, real-space projectors, Gaussian smearing of 0.05 eV, the Γ point, and the Coulomb kernel cut off across the vacuum. The PAW files are Ga_d, O, Mo_sv and Cl_GW. Each energy is the difference of two self-consistent total energies, with and without the hole (ΔSCF). The hole is spherical and has no spin, and the rest of the core is frozen. The runs have no spin. The electron leaves the slab. Our own classical correction turns the thin slab, with a hole in every cell, into a thick solid with one hole. It treats the hole as a charge in a layered dielectric (after Komsa and Pasquarello, Phys. Rev. Lett. 110, 095505, 2013), whose permittivity is the slab's own answer to a field in r²SCAN. With a hole the bands' fillings are held, with few or no empty bands, so VASP's warnings of too few bands and of their order are expected. The energy is minimised until a step gains under 3 meV, or for at most 16 steps (twice, if those still gain over 30), in PBEsol from the ground state's orbitals, and then in each other functional from the last one's. That aims at the state which grows out of the ground state, though where the hole pulls an empty level down, electrons can drift into it. Charges are Bader's, from critic2, and count the hole's own. They're only a rough guide to a shift, since a hole makes its atom's basin swell, and the border between two atoms of one element moves easily. So a species' gain of Bader electrons overstates what the hole draws from the slab, most of all where its atom is bonded to the surface. A bond here is a distance within about 0.4 Å of the sum of two covalent radii.", "scale": "", "known_errors": "Our lab check was on OH, water and small molecules on oxides, half of them on TiO₂. r²SCAN missed 14 measured shifts between two lines of one element in one sample by 0.30 eV on average, or 11% of their mean size (HSE06 by 0.31 eV and PBEsol by 0.29 eV), and by 1.1 at most, and had the right sign in 14 of the 14 of 0.2 eV or more. It missed 4 distances between lines of unlike elements by 0.34 eV on average, or 0.16% (HSE06 by 0.26 eV and PBEsol by 0.53 eV), and by 0.5 at most. That met our own marks. It had no case like this one, with such a species on this sort of substrate, so these values' errors may be larger. A transition metal's own line in a compound is less sure: r²SCAN missed 6 measured shifts of Ti, Cr, Fe and Co between gases by 0.45 eV on average, or 18% (HSE06 by 0.30 eV). The scale of Mo and Ga is set in a metallic crystal, and carries over to other materials less well. On such scales r²SCAN's binding energies of gases were off from measurements by -0.1 to +0.1 eV for Sn, -1.2 to -0.3 eV for Ti, -1.1 to -0.3 eV for Cr, +0.3 to +0.4 eV for Fe and +0.2 to +0.9 eV for Co (at most 0.3%), and no other element was tested. A distance between such a line and another element's has that error too, and shifts between like compounds should be surer. On the molecules by which we chose the PAW files, r²SCAN's shifts differed on average from those of all-electron PySCF, whose whole core relaxes, by 0.17 eV for Mo (3%; 4 molecules; 0.04 eV in the final-state part alone), 0.09 eV for Cl (3%; 7 molecules; 0.03 eV in the final-state part alone), 0.03 eV for O (2%; 8 molecules; 0.05 eV in the final-state part alone) and 0.04 eV for Ga (2%; 4 molecules; 0.29 eV in the final-state part alone). In tests on a few insulators and semiconductors, a line moved by 0.03 eV on average and 0.16 at most with the holes twice as far apart, at the same coverage (21 holes, in PBEsol); by 0.03 eV on average and 0.10 at most with a thicker slab (9 holes, in PBEsol); by 0.01 eV on average and 0.08 at most with a finer k-mesh (15 holes, in PBEsol); by 0.03 eV on average and 0.13 at most with a cutoff of 600 eV and exact projectors (9 holes, in r²SCAN). Between our thin slabs of one compound, the distance of the substrate's own lines from each other varies by up to about 0.4 eV (0.7 in SrTiO₃). No shift of a surface species from a free molecule was checked against measurements, and such a one also has the error of the face's vacuum level. The lines are for this coverage, and include the field of the species in the other cells. In three PBEsol tests outside metals, a quarter of the coverage moved a line by 0.14 to 0.37 eV, or 14 to 27% of the species' change to the vacuum level. A line also depends on its structure: bonds 0.02 Å shorter moved one molecule's Hf 4f by 0.22 eV.", "not_calculated": "The lines of 3 further sorts of atom in or beside the species.", "substrate": {"about": "Its own lines are of a hole on one atom near the clean slab's middle, which is only 4 Å under its outermost atoms, moved by their initial-state shifts to the mean of that element's atoms there.", "binding_energy_eV": {"Ga 2p3/2": {"r²SCAN": 1123.11, "HSE06": 1123.21, "PBEsol": 1122.89}, "O 1s": {"r²SCAN": 536.34, "HSE06": 536.29, "PBEsol": 536.42}}, "standard_deviation_of_those_atoms'_levels_in_r²SCAN_eV": {"Ga": 0.11, "O": 0.21}, "electronic_permittivity_in_the_slab's_middle_in_r²SCAN": 3.9, "change_of_the_vacuum_level_from_the_clean_face's_in_r²SCAN_eV": 0.32}, "lines": [{"line": "Mo 3d5/2", "atom": "Mo1", "which_is": "Mo in ClMoO2, bonded to 2 O and Cl, and to 2 O of the surface", "atoms_like_it_with_itself": 1, "bond_lengths_ang": {"O": [1.67, 1.76], "Cl": [2.7], "surface O": [1.8, 1.99]}, "height_over_the_clean_face's_outermost_heavy_atom_ang": 1.6, "doubt": "Its energy was slow to settle, probably as electrons drifted into a level that the hole pulls down. So every functional's value may include some or all of that transfer, and a measured line may be split, or lie higher. The functionals differ by over 1 eV, which is far more than usual.", "binding_energy_eV": {"r²SCAN": 238.34, "HSE06": 239.25, "PBEsol": 237.83}, "shifts": [{"from": "free MoO2Cl2's Mo bonded to 2 O and 2 Cl", "eV": {"r²SCAN": -1.28, "HSE06": -1.02, "PBEsol": -1.31}, "initial-state_part_in_r²SCAN_eV": 0.43, "final-state_part_in_r²SCAN_eV": -1.71}], "in_r²SCAN": {"bader_charge_without_and_with_the_hole_e": [2.66, 2.35], "species'_gain_of_bader_electrons_with_the_hole": 0.76, "correction_for_the_hole's_images_already_included_eV": 2.31}}, {"line": "Cl 2p3/2", "atom": "Cl2", "which_is": "Cl, bonded to 2 Ga of the surface", "atoms_like_it_with_itself": 1, "bond_lengths_ang": {"surface Ga": [2.29, 2.41]}, "height_over_the_clean_face's_outermost_heavy_atom_ang": 1.6, "binding_energy_eV": {"r²SCAN": 205.31, "HSE06": 205.33, "PBEsol": 205.29}, "shifts": [{"from": "free MoO2Cl2's Cl bonded to Mo", "eV": {"r²SCAN": -1.23, "HSE06": -1.26, "PBEsol": -1.28}, "initial-state_part_in_r²SCAN_eV": 0.02, "final-state_part_in_r²SCAN_eV": -1.25}], "in_r²SCAN": {"bader_charge_without_and_with_the_hole_e": [-0.55, 0.09], "species'_gain_of_bader_electrons_with_the_hole": 0.32, "correction_for_the_hole's_images_already_included_eV": 2.33}}, {"line": "O 1s", "atom": "O3", "which_is": "O in ClMoO2, bonded to Mo, and to Ga of the surface", "atoms_like_it_with_itself": 1, "bond_lengths_ang": {"Mo": [1.76], "surface Ga": [1.9]}, "height_over_the_clean_face's_outermost_heavy_atom_ang": 1.5, "binding_energy_eV": {"r²SCAN": 537.0, "HSE06": 537.04, "PBEsol": 537.06}, "shifts": [{"from": "the substrate's own line", "eV": {"r²SCAN": 0.65, "HSE06": 0.75, "PBEsol": 0.63}, "initial-state_part_in_r²SCAN_eV": 1.05, "final-state_part_in_r²SCAN_eV": -0.4}, {"from": "free MoO2Cl2's O bonded to Mo", "eV": {"r²SCAN": -1.4, "HSE06": -1.41, "PBEsol": -1.41}, "initial-state_part_in_r²SCAN_eV": -0.12, "final-state_part_in_r²SCAN_eV": -1.28}], "in_r²SCAN": {"bader_charge_without_and_with_the_hole_e": [-0.97, -0.64], "species'_gain_of_bader_electrons_with_the_hole": 0.45, "correction_for_the_hole's_images_already_included_eV": 2.35}}, {"line": "Cl 2p3/2", "atom": "Cl4", "which_is": "Cl in ClMoO2, bonded to Mo, and to Ga of the surface", "atoms_like_it_with_itself": 1, "bond_lengths_ang": {"Mo": [2.7], "surface Ga": [2.17]}, "height_over_the_clean_face's_outermost_heavy_atom_ang": 1.7, "binding_energy_eV": {"r²SCAN": 205.01, "HSE06": 205.05, "PBEsol": 205.0}, "shifts": [{"from": "free MoO2Cl2's Cl bonded to Mo", "eV": {"r²SCAN": -1.54, "HSE06": -1.54, "PBEsol": -1.57}, "initial-state_part_in_r²SCAN_eV": -0.43, "final-state_part_in_r²SCAN_eV": -1.11}], "in_r²SCAN": {"bader_charge_without_and_with_the_hole_e": [-0.56, 0.1], "species'_gain_of_bader_electrons_with_the_hole": 0.3, "correction_for_the_hole's_images_already_included_eV": 2.35}}, {"line": "O 1s", "atom": "O5", "which_is": "O in ClMoO2, bonded to Mo", "atoms_like_it_with_itself": 1, "bond_lengths_ang": {"Mo": [1.67]}, "height_over_the_clean_face's_outermost_heavy_atom_ang": 3.2, "doubt": "Its energy was slow to settle, probably as electrons drifted into a level that the hole pulls down. So every functional's value may include some or all of that transfer, and a measured line may be split, or lie higher. ", "binding_energy_eV": {"r²SCAN": 536.84, "HSE06": 537.0, "PBEsol": 536.88}, "shifts": [{"from": "the substrate's own line", "eV": {"r²SCAN": 0.5, "HSE06": 0.71, "PBEsol": 0.45}, "initial-state_part_in_r²SCAN_eV": 1.04, "final-state_part_in_r²SCAN_eV": -0.54}, {"from": "free MoO2Cl2's O bonded to Mo", "eV": {"r²SCAN": -1.55, "HSE06": -1.44, "PBEsol": -1.59}, "initial-state_part_in_r²SCAN_eV": -0.13, "final-state_part_in_r²SCAN_eV": -1.42}], "in_r²SCAN": {"bader_charge_without_and_with_the_hole_e": [-0.75, -0.48], "species'_gain_of_bader_electrons_with_the_hole": 0.52, "correction_for_the_hole's_images_already_included_eV": 2.4}}, {"line": "Ga 2p3/2", "atom": "Ga6", "which_is": "surface Ga bonded to 3 O, and to Cl of the species", "atoms_like_it_with_itself": 1, "bond_lengths_ang": {"O": [1.77, 1.88, 1.95], "species Cl": [2.17]}, "height_over_the_clean_face's_outermost_heavy_atom_ang": -0.3, "binding_energy_eV": {"r²SCAN": 1123.27, "HSE06": 1123.36, "PBEsol": 1123.06}, "shifts": [{"from": "the substrate's own line", "eV": {"r²SCAN": 0.16, "HSE06": 0.15, "PBEsol": 0.17}, "initial-state_part_in_r²SCAN_eV": 0.25, "final-state_part_in_r²SCAN_eV": -0.09}], "in_r²SCAN": {"bader_charge_without_and_with_the_hole_e": [1.81, 2.17], "correction_for_the_hole's_images_already_included_eV": 2.2}}, {"line": "Ga 2p3/2", "atom": "Ga7", "which_is": "surface Ga bonded to 3 O, and to Cl of the species", "atoms_like_it_with_itself": 2, "bond_lengths_ang": {"O": [1.81, 1.83, 1.86], "species Cl": [2.41]}, "height_over_the_clean_face's_outermost_heavy_atom_ang": -0.1, "binding_energy_eV": {"r²SCAN": 1123.75, "HSE06": 1123.87, "PBEsol": 1123.53}, "shifts": [{"from": "the substrate's own line", "eV": {"r²SCAN": 0.65, "HSE06": 0.66, "PBEsol": 0.64}, "initial-state_part_in_r²SCAN_eV": 0.74, "final-state_part_in_r²SCAN_eV": -0.09}], "in_r²SCAN": {"bader_charge_without_and_with_the_hole_e": [1.83, 2.16], "range_of_the_like_atoms'_initial-state_shifts_from_this_one_eV": [0.0, 0.37], "correction_for_the_hole's_images_already_included_eV": 2.2}}, {"line": "O 1s", "atom": "O8", "which_is": "surface O bonded to 2 Ga, and to Mo of the species", "atoms_like_it_with_itself": 1, "bond_lengths_ang": {"Ga": [1.94, 2.1], "species Mo": [1.99]}, "height_over_the_clean_face's_outermost_heavy_atom_ang": 0.2, "binding_energy_eV": {"r²SCAN": 537.27, "HSE06": 537.31, "PBEsol": 537.3}, "shifts": [{"from": "the substrate's own line", "eV": {"r²SCAN": 0.93, "HSE06": 1.02, "PBEsol": 0.88}, "initial-state_part_in_r²SCAN_eV": 1.35, "final-state_part_in_r²SCAN_eV": -0.42}], "in_r²SCAN": {"bader_charge_without_and_with_the_hole_e": [-1.22, -0.77], "correction_for_the_hole's_images_already_included_eV": 2.26}}, {"line": "Ga 2p3/2", "atom": "Ga9", "which_is": "surface Ga bonded to 3 O, and to O of the species", "atoms_like_it_with_itself": 1, "bond_lengths_ang": {"O": [1.76, 1.84, 1.92], "species O": [1.9]}, "height_over_the_clean_face's_outermost_heavy_atom_ang": -0.2, "binding_energy_eV": {"r²SCAN": 1122.97, "HSE06": 1123.05, "PBEsol": 1122.8}, "shifts": [{"from": "the substrate's own line", "eV": {"r²SCAN": -0.14, "HSE06": -0.17, "PBEsol": -0.09}, "initial-state_part_in_r²SCAN_eV": -0.07, "final-state_part_in_r²SCAN_eV": -0.07}], "in_r²SCAN": {"bader_charge_without_and_with_the_hole_e": [1.88, 2.27], "correction_for_the_hole's_images_already_included_eV": 2.2}}, {"line": "O 1s", "atom": "O10", "which_is": "surface O bonded to Ga, and to Mo of the species", "atoms_like_it_with_itself": 1, "bond_lengths_ang": {"Ga": [1.88], "species Mo": [1.8]}, "height_over_the_clean_face's_outermost_heavy_atom_ang": 1.1, "binding_energy_eV": {"r²SCAN": 536.86, "HSE06": 536.89, "PBEsol": 536.92}, "shifts": [{"from": "the substrate's own line", "eV": {"r²SCAN": 0.52, "HSE06": 0.59, "PBEsol": 0.5}, "initial-state_part_in_r²SCAN_eV": 0.87, "final-state_part_in_r²SCAN_eV": -0.35}], "in_r²SCAN": {"bader_charge_without_and_with_the_hole_e": [-1.08, -0.69], "correction_for_the_hole's_images_already_included_eV": 2.34}}], "agreement_of_the_functionals": {"shifts_whose_sign_they_agree_on": 11, "shifts_whose_sign_they_disagree_on": 0, "other_shifts_within_0.1_eV_of_zero_in_one_or_more": 1, "their_mean_span": "0.10 eV, or 12% of the shifts' mean size"}, "clean_face's_top_atoms'_binding_energies_in_r²SCAN_eV": ["O bonded to 2 Ga, 0.0 Å deep: 535.48", "Ga bonded to 3 O, 0.4 Å deep: 1123.61", "O bonded to 3 Ga, 0.0 Å deep: 536.66", "Ga bonded to 4 O, 0.4 Å deep: 1123.31", "Ga bonded to 6 O, 1.5 Å deep: 1123.10", "O bonded to 4 Ga, 1.7 Å deep: 536.50", "Ga bonded to 4 O, 1.5 Å deep: 1122.93", "O bonded to 3 Ga, 1.7 Å deep: 536.18"], "structure": {"about": "In Å, with z along the outward normal. The atoms with lines are numbered, and the rest of the species and the slab's nearest atoms follow.", "cell_ang": [[11.595, 0.0, 0.0], [-2.913, 11.854, 0.0], [0.0, 0.0, 21.0]], "atoms": ["Mo1 0.00 0.00 0.00", "Cl2 -4.33 -1.10 0.00", "O3 -0.53 -1.68 -0.09", "Cl4 0.90 2.54 0.14", "O5 -0.26 0.35 1.61", "Ga6 1.25 3.38 -1.83", "Ga7 -5.77 -2.14 -1.64", "O8 -1.32 0.63 -1.34", "Ga9 -0.25 -2.54 -1.76", "O10 1.72 -0.23 -0.49", "O -1.73 -3.48 -1.85", "O 1.23 5.14 -1.63", "O -4.50 -3.42 -1.73", "O -7.58 -2.33 -1.44", "O 1.39 -3.37 -1.67", "O -5.75 -1.07 -3.16", "O 2.51 2.90 -3.15", "Ga 3.25 -0.58 -1.52", "O -0.15 -1.15 -3.09", "Ga -3.16 0.07 -1.58", "O -0.15 2.66 -2.97", "Ga -0.40 0.74 -3.23", "Ga 1.28 5.93 -3.21", "O 2.52 -1.05 -3.16", "O -4.47 1.31 -1.66", "O -3.05 -1.02 -3.06", "Ga -0.17 -2.11 -4.73", "Ga 1.43 2.93 -4.78", "O -0.02 -5.09 -3.36", "O 4.36 0.79 -1.60", "Ga -5.93 -2.10 -4.71", "Ga -2.97 -3.04 -3.12", "Ga 1.28 -5.21 -2.00", "Ga 4.13 3.84 -3.04"]}, "run_times": ["the ground state of a slab in VASP, in PBEsol and then r²SCAN and then HSE06, with its answer to a field (125 atoms): 3,537 s on 16 vCPUs (AMD EPYC).", "a core hole of a slab in VASP, in PBEsol and then r²SCAN and then HSE06, 10 runs (125 atoms): 1,620 to 3,948 s each on 16 vCPUs (AMD EPYC, Intel Xeon)."]}